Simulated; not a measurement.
{"subject": "Diffusion of one Na adatom on Hf(0001)", "series": ["Adatoms on Hf(0001), in which the adatom changes", "Na adatoms on metals' close-packed faces, in which the substrate's metal changes"], "substrate": "The cell has Hf₆₄ and one adatom, in 12.64 × 12.64 Å at 60°, and is 22.8 Å high. It was cut from the hcp crystal (a = 3.160 Å in PBEsol, and r²SCAN+rVV10's c/a of 1.577), with close-packed rows along x, and its lowest 32 atoms are held. The clean slab was relaxed in each semilocal method, also from one random shake, which found nothing lower by over 0.02 eV. No other reconstruction was tried, whatever the real face does.", "method": {"PBEsol": "Plane-wave PAW in the DFT code, with a cutoff of 420 eV (the middle of a smooth one), 3 × 3 k-points centred on Γ, Gaussian smearing of 0.15 eV extrapolated to zero, and a dipole correction. Sites and saddles were run without spin, unless a test of each found a lower magnetic state. Each site and saddle is converged to 0.03 eV/Å on DFT's own forces, and each saddle's DFT curvature along its path is negative or nearly zero, unless a doubt says otherwise. Forces had an SCF tolerance of 1e-6 eV an atom, which is looser than the default. Each energy had the default, and the program's search for lower electronic states. In a magnetic slab that search keeps the order of the slab's moments.", "r²SCAN+rVV10": "Converged in the same way at its own lattice constant (+0.8%), with a cutoff of 450 eV. PBEsol's points didn't give its barriers, so it had a search of its own, from those paths.", "RPBE": "Converged in the same way at its own lattice constant (+2.3%), with a cutoff of 420 eV. Its points began at PBEsol's, and it had no search of its own for other sites or paths.", "search": "The learned potential PET-MAD-S v1.6.0, corrected to this case's 20 PBEsol points, proposed the structures. From 6 unlike places it found 4 sites and traced 3 paths between sites, and 6 exchanges with one surface atom, of which DFT followed the lowest if it came within about 0.6 eV of the hops. Every energy here is DFT's, but which sites a saddle joins, and the stability of each point in other directions, rest on that corrected potential. An exchange that DFT didn't follow can still end far below the adatom's lowest site.", "left_out": "The energies have no zero-point or thermal part, and no spin–orbit coupling. The cell is neutral, and the surface has no defects but those named."}, "known_errors": ["Against 87 measured barriers on flat faces, mostly of metals, r²SCAN+rVV10's median error is 26% (0.08 eV), more often too high than too low, which misses our mark of 20%. Between cases that share an adatom or a substrate and differ by over 0.1 eV, it has the right order in 169 of 186 pairs, with a mean error of 47% of the mean difference. The measurements have errors too, and those of different laboratories sometimes differ severalfold. On the 67 that all three have, the median errors are 25% in r²SCAN+rVV10, 26% in PBEsol and 19% in RPBE.", "Against 26 measured adsorption energies of metal atoms, nearly all on metals, r²SCAN+rVV10's median error is 26% (0.53 eV; always guessing the measured median gives 15%), and it binds too strongly in 21. That misses our mark of 10%.", "A harder search from other starts, begun on another potential, was made for 24 random cases of this sort. It changed none of 31 barriers by over 0.03 eV, and 2 more had a value in only one of the searches. Rearranged structures are only met by chance, and it met one over 0.1 eV below the usual search's lowest in 1 of those cases. In one its lowest site was 1.6 eV (20%) higher.", "In 15 random cases on flat metals, two more layers with a finer k-mesh and more vacuum changed barriers by a mean of 0.01 eV (2% of their mean size) and at most 0.03 eV, and adsorption energies by a mean of 0.04 eV (1% or less of their mean size) and at most 0.14 eV. In 1 case the larger cell gave no barrier. In one more the two cells' lowest sites were unlike structures, 2.8 eV apart.", "In 11 random cases on flat metals, a wider cell changed barriers by a mean of 0.01 eV (3% of their mean size) and at most 0.07 eV, and adsorption energies by a mean of 0.04 eV (1% of their mean size) and at most 0.11 eV. In one more the two cells' lowest sites were unlike structures, 1.1 eV apart."], "meanings": "An adsorption energy is from the clean slab and the free atom, and is negative where the atom binds. A barrier for hopping is the highest saddle on the lowest route that was found from the adatom's lowest site to a copy of it, less that site's energy. A structure counts as rearranged, and not as a site, if an atom of the slab has left its place, or if the adatom lies over 2 Å below where it would touch the slab from above (by covalent radii).", "doubts": ["Some of these results are doubtful; see the notes after them."], "energies_eV": {"barrier for hopping, in the easiest direction": {"PBEsol": 0.012, "r²SCAN+rVV10": 0.027, "RPBE": 0.012}, "adsorption energy": {"PBEsol": -2.067, "r²SCAN+rVV10": -2.087, "RPBE": -1.768}}, "agreement_between_methods": ["The barrier for hopping spans 0.015 eV among these 3 methods, or 88% of their mean size.", "The adsorption energy spans 0.319 eV among these 3 methods, or 16% of their mean size.", "They agree on the sign of each energy that more than one of them gives."], "rates_per_second": {"about": "At 25, 100, 250 and 400 °C, for crossing one copy of that saddle from the site that its barrier counts from, by transition-state theory with no tunnelling or recrossing. Every method takes PBEsol's prefactors, which treat the adatom alone, on a held slab, as a quantum harmonic oscillator. The prefactors haven't been checked against measurements, and an error of 0.1 eV in a barrier changes a rate 49-fold at 25 °C and 5.6-fold at 400 °C.", "hopping, in the easiest direction": {"prefactor": "1.0e12, 1.0e12, 1.0e12, 1.0e12 (from vibrations of 1.3, 1.3 and 4.6 THz at the site, and 1.6 and 4.6 THz across the saddle)", "note": "The barrier is under 3 kT from 25 °C in PBEsol, r²SCAN+rVV10 and RPBE. The motion is then no longer by separate hops, and the rate is only a scale.", "PBEsol": "6.4e11, 7.0e11, 7.8e11, 8.3e11", "r²SCAN+rVV10": "3.6e11, 4.4e11, 5.6e11, 6.4e11", "RPBE": "6.4e11, 7.0e11, 7.8e11, 8.3e11", "fastest_over_slowest": "1.8, 1.6, 1.4, 1.3"}}, "routes_in_PBEsol": {"barrier for hopping, in the easiest direction": "Routes of this height span the whole plane. On the corrected potential one of them has 4 moves, of 1.1, 0.7, 0.7 and 1.1 Å, and advances by (-3.2, 0.0) Å."}, "sites_and_saddles_in_PBEsol": {"lowest site": {"place": "an hcp hollow (above an atom of the second layer)", "nearest_neighbours_A": "3 Hf at 3.41", "height_over_the_clean_slab's_outermost_atom_A": 2.86, "most_displaced_atom_of_the_slab": "Hf, by 0.04 Å", "adatom's_Hirshfeld_moment_muB": 0.0, "change_in_the_work_function_eV": -0.74, "atoms_around_the_adatom_A": "Na 0.00 0.00 0.00; Hf 1.56 -0.90 -2.89; Hf -1.57 -0.90 -2.89; Hf 0.00 1.81 -2.89; Hf 0.00 -3.63 -2.83; Hf 3.15 1.82 -2.83; Hf -3.15 1.82 -2.83"}, "saddle of the hop": {"energy_over_the_lowest_site_eV": 0.012, "place": "a bridge", "nearest_neighbours_A": "1 Hf at 3.33, 1 Hf at 3.34, 1 Hf at 3.88", "height_over_the_clean_slab's_outermost_atom_A": 2.89, "most_displaced_atom_of_the_slab": "Hf, by 0.05 Å", "adatom's_Hirshfeld_moment_muB": 0.0, "change_in_the_work_function_eV": -0.76, "adatom's_rough_share_of_the_motion_along_the_path": 1.0, "atoms_around_the_adatom_A": "Na 0.00 0.00 0.00; Hf -0.88 1.31 -2.94; Hf 0.70 -1.42 -2.94; Hf 2.26 1.30 -2.86; Hf -2.42 -1.40 -2.86; Hf 0.71 4.04 -2.87; Hf 3.86 -1.42 -2.87"}}, "in_the_other_searches": {"r²SCAN+rVV10": {"lowest site": {"place": "an hcp hollow (above an atom of the second layer)", "nearest_neighbours_A": "2 Hf at 3.43, 1 Hf at 3.44", "size_of_the_adatom's_moment_muB": 0.04}, "saddle of the easiest hop": {"place": "0.5 Å from an fcc hollow (above no atom of the second layer)", "nearest_neighbours_A": "1 Hf at 3.27, 1 Hf at 3.52, 1 Hf at 3.65", "size_of_the_adatom's_moment_muB": 0.05}}}, "clean_surface": {"work_function_eV": {"PBEsol": 4.44, "r²SCAN+rVV10": 4.34, "RPBE": 4.19}, "top_layer's_d_band_centre_from_the_Fermi_level_eV": {"PBEsol": {"Hf": 1.63}}, "largest_Hirshfeld_moment_of_an_atom_muB": {"PBEsol": 0.0, "r²SCAN+rVV10": 0.88, "RPBE": 0.59}}, "free_atom": {"moment_muB": {"PBEsol": 1.0, "r²SCAN+rVV10": 1.0, "RPBE": 1.0}}, "notes_on_the_results": {"doubts": ["For the saddle of the hop, the program warned in r²SCAN+rVV10 that a lower magnetic order may exist.", "The clean slab is magnetic in r²SCAN+rVV10 (up to 0.88 μB on an atom) and RPBE (up to 0.59 μB on an atom), but not in PBEsol. That magnetism may be an error of the functional, which its values then carry."]}, "run_times": ["r²SCAN+rVV10 relaxation of a bulk metal in the DFT code (2 atoms): 16 s on 8 vCPUs (AMD EPYC).", "r²SCAN+rVV10 relaxation of a clean slab (64 atoms): 4,021 s on 16 vCPUs (AMD EPYC).", "PBEsol relaxation of a bulk metal in the DFT code (2 atoms): 10 s on 8 vCPUs (AMD EPYC).", "PBEsol relaxation of a clean slab, 2 runs (64 atoms): 178 to 655 s each on 16 vCPUs (AMD EPYC).", "search for sites and paths on the learned potential PET-MAD-S v1.6.0 (65 atoms): 214 s on 8 vCPUs (Intel Xeon).", "PBEsol single points that steer the search in the DFT code, 2 runs (65 atoms): 16 to 18 s each on one H100.", "search for sites and paths on the learned potential PET-MAD-S v1.6.0, corrected to the DFT points so far, 9 runs (65 atoms): 75 to 357 s each on 8 vCPUs (AMD EPYC, Intel Xeon).", "PBEsol points that settle a minimum, and its search for lower states, in the DFT code, 3 runs (65 atoms): 41 to 57 s each on one H100.", "PBEsol points that settle a saddle, and its search for lower states, in the DFT code, 3 runs (65 atoms): 49 to 73 s each on one H100.", "PBEsol single point of a clean slab, with the search for lower states, in the DFT code (64 atoms): 679 s on 16 vCPUs (AMD EPYC).", "PBEsol states of a free atom in the DFT code (1 atoms): 9 s on 8 vCPUs (AMD EPYC).", "PBEsol single points for the adatom's vibrations in the DFT code, 2 runs (65 atoms): 24 to 25 s each on one H100.", "r²SCAN+rVV10 single point of a clean slab, with the search for lower states, in the DFT code (64 atoms): 1,339 s on 16 vCPUs (AMD EPYC).", "r²SCAN+rVV10 states of a free atom in the DFT code (1 atoms): 26 s on 8 vCPUs (AMD EPYC).", "r²SCAN+rVV10 points that settle a minimum, and its search for lower states, in the DFT code, 4 runs (65 atoms): 85 to 243 s each on one H100.", "r²SCAN+rVV10 points that settle a saddle, and its search for lower states, in the DFT code, 4 runs (65 atoms): 77 to 156 s each on one H100.", "r²SCAN+rVV10 single points that steer the search in the DFT code, 2 runs (65 atoms): 18 to 28 s each on one H100.", "RPBE relaxation of a bulk metal in the DFT code (2 atoms): 22 s on 8 vCPUs (AMD EPYC).", "RPBE relaxation of a clean slab, 2 runs (64 atoms): 407 to 859 s each on 16 vCPUs (AMD EPYC).", "RPBE single point of a clean slab, with the search for lower states, in the DFT code (64 atoms): 857 s on 16 vCPUs (AMD EPYC).", "RPBE states of a free atom in the DFT code (1 atoms): 10 s on 8 vCPUs (AMD EPYC).", "RPBE points that settle a minimum, and its search for lower states, in the DFT code, 3 runs (65 atoms): 47 to 50 s each on one H100.", "RPBE points that settle a saddle, and its search for lower states, in the DFT code, 2 runs (65 atoms): 78 s each on one H100."]}